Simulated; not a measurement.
{"formula": "Ba2Ca2BiPO", "space_group": "I4mm", "property": "refractive index and optical absorption", "method": {"name": "r²SCAN with spin–orbit coupling, by independent particles, with the shift that would give HSE06's gap without the coupling, and without excitons, local fields or phonons", "program": "dft", "known_error": "In our tests it missed 15 measured gaps of compounds of Tl, Pb or Bi by 0.4 eV on average, mostly too low, and eight refractive indices were 4% too high."}, "notes": ["Each transition is smeared by 0.1 eV, which limits how well an onset is placed.", "The remaining notes are on the crystal's structure and ground state.", "The ground state's two gaps alone don't show whether spin–orbit coupling has inverted the bands.", "Without spin–orbit coupling, the gap in r²SCAN+rVV10 of a compound of Pb, Bi or Po can be far wider than the real one, as it is in PbTe and Bi₂Te₃.", "With spin–orbit coupling a gap in r²SCAN+rVV10 is usually too narrow, unless the bands are inverted, so it needn't be nearer the real one than the gap without."], "caution": "Some of these results are doubtful; see the notes after them.", "structure": {"cell": {"a": 4.769, "c": 17.398}, "sites": [["Ba", "2a", 0, 0, 0], ["Ba", "2a", 0, 0, 0.3401], ["Ca", "4b", 0, 0.5, 0.1563], ["Bi", "2a", 0, 0, 0.7905], ["P", "2a", 0, 0, 0.5407], ["O", "2a", 0, 0, 0.1526]], "relaxed_in": "r²SCAN+rVV10", "starting_structure": "a calculated one from the Open Quantum Materials Database"}, "values": {"refractive_index_at_long_wavelengths": 3.01, "electronic_permittivity": 9.07, "refractive_index_at_589_nm": 3.25, "refractive_index_at_589_nm_by_polarisation": {"across c": 3.24, "along c": 3.26}, "birefringence_at_long_wavelengths": 0.43, "birefringence_at_589_nm": 0.018, "abbe_number": null, "onset_of_direct_absorption_at_1_per_μm_eV": 0.43, "onset_above_band_gap_eV": 0.01, "onset_of_direct_absorption_at_10_per_μm_eV": 2.21, "direct_absorption_at_589_nm_per_μm": 6.9, "efficiency_of_an_ideal_solar_cell_0.5_μm_thick_by_direct_absorption_percent": 10.2}, "ground_state": {"method": "r²SCAN+rVV10", "program": "dft", "energy_above_hull_meV_per_atom": 21, "magnetic_order": "none"}, "notes_on_the_results": {"notes": ["Every transition is moved up by 0.24 eV, which without the coupling would make the least direct gap 0.87 eV, as in HSE06. The coupling narrows r²SCAN's least direct gap by 0.44 eV, to 0.19 eV, which the shift makes 0.42 eV. It narrows r²SCAN's band gap by 0.44 eV, and the same change turns the 0.87 eV in HSE06 into 0.42 eV.", "The absorption at 589 nm is rough: near that height above the edge, a sum on this k-mesh without the coupling is up to 50% off the converged absorption. The absorption that is given below without the coupling is the converged one.", "Some polarisation reaches 1 per μm at 0.42 eV, and at 1.46 eV all of them do, a spread of 1.04 eV. By axis, it is first reached at 0.42 eV across c and 1.46 eV along c.", "Up to 7 eV, the mean ε₂, smoothed, has peaks of 2.0 at 0.6 eV and 8.2 at 5.2 eV.", "Light of 589 nm lies above the direct gap, so the index there is the real part of a complex one, which we haven't tested and which can change fast with the wavelength. The mean index rises by 0.1187 from 656 to 486 nm, for an Abbe number of 19.0, which doesn't count, since the crystal absorbs at or near those wavelengths.", "Sunlight (AM1.5G) offers 66.8 mA/cm² above the band gap of 0.42 eV, of which a film 500 nm thick on a mirror, with no reflection at its front, absorbs 63.3. With only the radiative loss of a perfect absorber with that gap, a film's efficiency would be 10.2%. That is as uncertain as the absorption near the edge.", "Without the coupling, by the same functional and shift, absorption would reach 1 per μm at 0.88 eV, which is 0.01 eV above its band gap of 0.87 eV; the spread between polarisations would be 0.80 eV; at 589 nm the absorption would be 6.6 per μm and the index 3.10; a film's efficiency would be 27.1%.", "The shift exceeds the unshifted direct gap with the coupling, so the strength of the absorption near the edge is uncertain. The coupling could be strong enough here to have inverted the bands, which this crystal's symmetry wouldn't show. If it has, this isn't an ordinary insulator's spectrum."]}, "run_times": {"this_property": ["r²SCAN single point, 2 runs (7 atoms): 8 s (75 k-points) and 14 s (243 k-points) on 4 vCPUs (AMD EPYC).", "r²SCAN single point with band energies, 6 runs (7 atoms, 147 k-points): from 11 s (bands at 6 k-points) to 19 s (bands at 66 k-points) on 4 vCPUs (AMD EPYC), summing to 79 s.", "HSE06 single point (7 atoms, 72 k-points): 21 s on 16 vCPUs (AMD EPYC).", "r²SCAN+SOC single point with band energies (7 atoms, 72 k-points, with a search for the band edges over many further k-points): 15 s on 16 vCPUs (AMD EPYC).", "r²SCAN+SOC ground state and band symmetries (7 atoms, 6×6×6 k-mesh): 29 s on 16 vCPUs (AMD EPYC).", "r²SCAN+SOC single point with independent-particle optics (7 atoms, 147 k-points, 9,408-point k-mesh for the optics, 112 empty bands): 14 min on 32 vCPUs (AMD EPYC).", "r²SCAN single point with independent-particle optics (7 atoms, 147 k-points, 9,408-point k-mesh for the optics, 56 empty bands): 3.6 min on 16 vCPUs (AMD EPYC).", "r²SCAN single point with independent-particle optics (7 atoms, 243 k-points, 56 empty bands): 2.7 min on 4 vCPUs (AMD EPYC).", "Together these used 9.0 vCPU-hours."]}}